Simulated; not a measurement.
{"material": "amorphous As₁₁Se₈₉", "nominal_atomic_percent": {"As": 11.0, "Se": 89.0}, "how_its_cells_were_made": "A learned potential (a NEP) cooled 6 melts of about 100 atoms (starting temperature 1200 K) at 0.7 K/ps, under 0.3 GPa, and another, PET-MAD, annealed them. VASP, in r²SCAN+rVV10 without spin, then relaxed each glass's atoms and volume at 0 K. The melts were cooled under a load, which was chosen to bring six trial glasses near their measured densities. So fast a quench leaves more disorder than a real glass has, and the composition may really crystallise or unmix.", "cells": 6, "density": {"method": "The volume that VASP's r²SCAN+rVV10 gave after the learned potential's quench.", "known_error": "It was about 4% under the measured density in 32 chalcogenide glasses and films.", "g_per_cm3": 4.23}, "thermal_conductivity": {"method": "Calculated by the harmonic theory of Allen and Feldman, in r²SCAN+rVV10 without spin, by our plane-wave PAW DFT code. That relaxed each cell's atoms again at its volume, to 0.003 eV/Å, and found its force constants by perturbation theory, at 300 eV and Γ. They were interpolated to 4×4×4 wavevectors, with the long-ranged forces of the Born charges. Those forces are left out in cell 4, where the filled and empty levels at that k-point, which may be a defect's, lie within 0.5 eV, and the levels there are smeared by 0.05 eV. A mode's diffusivity sums its couplings to the others by the heat flux, and we gave that sum's delta function a Gaussian's standard deviation of 0.33 to 0.36 meV, which is four spacings of the lower half of the modes. The modes have Bose–Einstein statistics, and the structure is frozen at every temperature. Anharmonicity, the long free paths of sound waves, any electrons' heat and a film's interfaces are left out.", "known_error": "It usually reads low, and it failed its check on changes. For about 35 chalcogenide glasses and films at room temperature, it gave a median of about 0.75 of the measured value, and 0.6 to 1.15 for eight in ten. Most bulk selenides read about 0.7, as did Ge₂Sb₂Te₅, the best-measured film, while one laboratory's films and two Te-rich glasses mostly read high. It followed the changes among bulk Ge–Ga–Se glasses, but among like tellurides it did worse than assuming none. Other temperatures are unchecked, and many such glasses soften or crystallise below 600 K.", "numerical_tests": "In tests on about ten chalcogenide cells, another k-point moved the value at 300 K by up to 4%, and the recommended 500 eV by about 1% at most. Leaving out the Born charges' forces lowered it by 2 to 6%. VASP's force constants, with our own sum, gave 7% more in one cell. Twice the atoms moved GeSe₂'s by −1 ± 3%.", "cautions": ["Some of these results are doubtful; see the notes after them."], "at_300_k_w_per_m_k": 0.137, "its_standard_error_over_the_cells": 0.002, "by_cell_at_300_k_w_per_m_k": {"1": 0.14, "2": 0.135, "3": 0.131, "4": 0.135, "5": 0.145, "6": 0.137}, "thermal_diffusivity_at_300_k_mm2_per_s": 0.107, "by_temperature_w_per_m_k": {"100 K": 0.126, "150 K": 0.132, "200 K": 0.135, "250 K": 0.137, "300 K": 0.137, "400 K": 0.138, "500 K": 0.139, "600 K": 0.139}, "notes_on_the_results": {"cautions": ["In cells 1 and 4, some interpolated modes away from Γ are imaginary, and are left out."]}}, "minimum_thermal_conductivity": {"method": "Cahill and Pohl's formula, for comparison, with the speeds of sound from Voigt's averages of VASP's r²SCAN+rVV10 elastic constants. For those a learned potential proposed how the ions follow a strain.", "known_error": "It reads high. For about 35 chalcogenides, the value at 300 K was a median 1.3 times the measured one, and 1.1 to 2.1 for eight in ten. Such cells' Young's moduli average about 14% under the measured ones, so the speeds are probably a little low.", "longitudinal_and_transverse_speeds_km_per_s": [2.0, 1.07], "at_300_k_w_per_m_k": 0.23, "at_high_temperature_w_per_m_k": 0.24}, "thermodynamics": {"method": "Our harmonic sums over the same r²SCAN+rVV10 modes of our DFT code, at constant volume.", "known_error": "They weren't checked against measurements. They leave out anharmonicity, expansion, the glass transition and the configurational entropy.", "heat_capacity_j_per_g_k": {"100 K": 0.229, "150 K": 0.268, "200 K": 0.287, "250 K": 0.297, "300 K": 0.303, "400 K": 0.309, "500 K": 0.312, "600 K": 0.314}, "vibrational_entropy_at_300_k_j_per_k_and_mole_of_atoms": 44.4, "zero_point_energy_mev_per_atom": 24.6}, "vibrations": {"method": "Our sums over the same harmonic r²SCAN+rVV10 modes and Allen–Feldman diffusivities of our DFT code, with the cells pooled. A participation ratio is 1 where all atoms share a mode's energy equally.", "known_error": "They weren't checked against measurements. In four cells of various glasses, VASP's wavenumbers agreed within about 5 cm⁻¹ (root mean square). So small a cell describes the lowest band poorly, and overstates a localised mode's participation ratio.", "columns": ["per cent of the modes", "their mean diffusivity in mm²/s", "per cent of the conductivity at 300 K", "their mean participation ratio at Γ", "per cent of the infrared intensity at Γ, by the Born charges of cells 1, 2, 3, 5 and 6"], "by_wavenumber_per_cm": {"0 to 20": [4.2, 0.368, 15.3, 0.48, 0.3], "20 to 40": [11.8, 0.239, 27.5, 0.5, 1.4], "40 to 60": [12.4, 0.173, 21.0, 0.49, 3.2], "60 to 80": [10.6, 0.125, 12.9, 0.44, 4.0], "80 to 100": [9.0, 0.098, 8.5, 0.39, 3.9], "100 to 120": [8.3, 0.07, 5.6, 0.31, 3.9], "120 to 140": [7.1, 0.039, 2.6, 0.24, 3.9], "140 to 160": [1.6, 0.007, 0.1, 0.09, 0.5], "160 to 180": [0.1, 0.001, 0.0, 0.04, 0.8], "180 to 200": [0.6, 0.005, 0.0, 0.04, 3.3], "200 to 220": [5.0, 0.02, 0.9, 0.13, 21.2], "220 to 240": [8.6, 0.033, 2.5, 0.2, 24.7], "240 to 260": [9.6, 0.022, 1.8, 0.18, 15.0], "260 to 280": [9.8, 0.016, 1.4, 0.16, 11.1], "280 to 300": [1.0, 0.006, 0.0, 0.05, 2.6], "300 to 320": [0.1, 0.0, 0.0, 0.02, 0.2]}}, "dielectric_response": {"method": "Perturbation theory in r²SCAN+rVV10 by our DFT code, on one shifted k-point, with the ions' part from the harmonic modes at Γ. One soft mode can dominate that part in a cell, so these are medians over cells 1, 2, 3, 5 and 6.", "known_error": "These weren't checked against measurements, and defect levels in a quenched cell's gap can inflate them. In 99 chalcogenide cells the electronic constant was a median 6% above that of a method in VASP, and the static one 9%. In cells 1 and 5, the program warned that the k-points may be too few for this response.", "electronic_dielectric_constant": 7.65, "static_dielectric_constant": 9.34, "mean_born_charges_e": {"As": 1.63, "Se": -0.19}}, "run_times": ["r²SCAN+rVV10 relaxation, perturbation theory with a field and Allen–Feldman sums in our DFT code, 5 runs (97 to 104 atoms): 1,115 to 3,499 s each on 16 vCPUs (AMD EPYC).", "r²SCAN+rVV10 relaxation, perturbation theory and Allen–Feldman sums in our DFT code (97 atoms): 1,045 s on 16 vCPUs (AMD EPYC)."]}